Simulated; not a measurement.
{"formula": "HfCoIn5", "space_group": "P4/mmm", "property": "magnetic ground state among collinear orders", "method": {"name": "r²SCAN", "program": "dft", "known_error": "On metals of V to Ni other than oxides and halides in our tests, it told rightly whether a magnet has a net moment or is an antiferromagnet in 82 of 96, made strong magnets' net moments 14% too large on average, and gave moments to 13 of 22 that have no magnetic order. Its competing phases and elements may have used any of our builds. Put on one zero, their energies agreed within 0.13 meV per atom in nine of ten, but about one magnetic run in fifty ended in another state."}, "notes": ["The values leave out spin–orbit coupling.", "r²SCAN puts the magnetic metals Cr, Fe and Co too low in energy beside many of their compounds, so one that has been made can seem unstable, most of all where that element is among its competing phases."], "structure": {"cell": {"a": 4.468, "c": 7.254}, "sites": [["Hf", "1a", 0, 0, 0], ["Co", "1b", 0, 0, 0.5], ["In", "1c", 0.5, 0.5, 0], ["In", "4i", 0, 0.5, 0.3008]], "relaxed_in": "r²SCAN", "starting_structure": "a calculated one from the Alexandria database"}, "values": {"magnetic_order": "none", "kind_of_order_is_decided_in_this_method": true, "net_moment_μB_per_formula_unit": 0.0}, "ground_state": {"method": "r²SCAN", "program": "dft", "energy_above_hull_meV_per_atom": 87}, "notes_on_the_results": {"notes": ["No lower state came from starting with parallel or opposed spins. The first, coarse run had moments, which died in the relaxation."]}}